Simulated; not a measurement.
{"formula": "FeBr2", "space_group": "P-3m1", "property": "the electronic and static permittivities, Born charges and optical vibrations at Γ", "method": {"name": "the dielectric response, starting from the crystal as relaxed in r²SCAN0", "program": "our DFT code", "run_in": "PBEsol+U", "as_run": ["Perturbation theory here doesn't take r²SCAN0 with spin, so the crystal was relaxed again in PBEsol+U, with a U of 3.5 eV on Fe. Its cell is then 1.6% smaller, with the space group C2/m, and its gap on the k-mesh is 2.02 eV."], "in_general": "Perturbation theory gives the electronic permittivity and Born charges, without dispersion corrections. Where it can't take the ground state's functional, the crystal is relaxed in another. Harmonic vibrations give the ions' part. Against measurements, r²SCAN's electronic permittivity was typically 5% off (HSE06's 2%), at worst 31% high or 66% low, and the top frequency 3%. Across 120 crystals, r²SCAN's static permittivity was typically 4% off below 20, and 21% above. Our DFT code gives the electrons' response and force constants. A repeat uses VASP. Our own scripts take slopes where VASP gives only forces or Berry phases, impose symmetry and sum rules, find the modes, and apply Gonze and Lee's formulas.", "caveats": ["In our tests on other crystals, without a U, PBEsol's electronic permittivity was typically 10% above measurement, and more at narrow gaps."]}, "notes": ["Our DFT code calculated the response to a field and the vibrations at Γ by perturbation theory in PBEsol+U, for the relaxed crystal, in its magnetic order and averaged over that order's domains."], "values": {"electronic_permittivity": 4.13, "static_permittivity": 6.9, "refractive_index": 2.032, "birefringence": 0.343, "lowest_optical_vibration_at_Γ_in_cm⁻¹": 86, "highest_vibration_at_Γ_without_the_longitudinal_shift_in_cm⁻¹": 219, "highest_vibration_at_Γ_with_the_longitudinal_shift_in_cm⁻¹": 234}, "structure": {"cell": {"a": 3.785, "c": 6.516}, "sites": [["Fe", "1a", 0, 0, 0], ["Br", "2d", "1/3", "2/3", 0.2275]], "relaxed_in": "r²SCAN0", "starting_structure": "a measured one from the Crystallography Open Database"}, "notes_on_the_results": {"notes": ["Perturbation theory here doesn't take r²SCAN0 with spin, so the crystal was relaxed again in PBEsol+U, with a U of 3.5 eV on Fe. Its cell is then 1.6% smaller, with the space group C2/m, and its gap on the k-mesh is 2.02 eV. In our tests on other crystals, without a U, PBEsol's electronic permittivity was typically 10% above measurement, and more at narrow gaps.", "Electronic permittivity ε∞, with the ions held: 4.65 along b, and from 3.29 to 4.45 in the plane of a and c, with a mean of 4.13. Well below the gap and above the vibrations, the mean gives a refractive index of 2.032, and the birefringence is 0.343. Light that passes straight through the layers has indices of 2.109 and 2.156, which differ by 0.046.", "Born charges in e, as means over directions: Fe +2.07 (principal values +1.14, +2.38 and +2.69), Br −1.04 (principal values −1.35, −1.19 and −0.57).", "Static permittivity, with the ions free and the cell held: 9.23 along b, and from 3.70 to 7.84 in the plane of a and c, with a mean of 6.92. Of the 2.79 that the ions add to the mean, 1.53 comes from the vibration at 154 cm⁻¹ (kinetic energy 74% Fe and 26% Br) and 1.12 from that at 157 cm⁻¹ (74% Fe and 26% Br). The polar vibrations' mean frequency, weighted by what each adds and taken over inverse squares, is 157 cm⁻¹.", "Optical vibrations at Γ, without the longitudinal shift, in cm⁻¹: 86, 94, 149, 154*, 157*, 219*. Those marked * are infrared-active. The lowest one's kinetic energy is 100% Br, and the highest one's 74% Fe and 26% Br. With the field that a long polar wave brings, the highest frequency in any direction is 234 cm⁻¹."]}, "run_times": {"this_calculation": ["Our DFT code, PBEsol+U single point, 6 runs (3 atoms, spin-polarised): from 2 s (75 k-points, light settings) to 23 s (108 k-points) on 4 vCPUs (AMD EPYC), summing to 43 s.", "Our DFT code, PBEsol+U search for the lowest filling of the orbitals, 3 runs (3 atoms, spin-polarised, light settings): from 3 s (32 k-points) to 13 s (36 k-points) on 4 vCPUs (AMD EPYC), summing to 19 s.", "Our DFT code, PBEsol+U relaxation, 2 runs (3 atoms, 108 k-points, spin-polarised): 80 s (18 steps) and 96 s (20 steps) on 4 vCPUs (AMD EPYC).", "Our DFT code, PBEsol+U relaxation (3 atoms, 500 k-points, spin-polarised, 5 steps): 51 s on 16 vCPUs (Intel Xeon).", "Our DFT code, PBEsol+U single point with band energies, 3 runs (3 atoms, 500 k-points, spin-polarised): from 13 s (bands at 15 k-points) to 20 s (bands at 415 k-points) on 4 vCPUs (AMD EPYC), summing to 47 s.", "Our DFT code, PBEsol+U DFPT Γ-point phonons, permittivity and Born charges with their ground state (3 atoms, 168 k-points, 192-point k-mesh for the field's response in a reduced basis, spin-polarised): 51 s on 16 vCPUs (AMD EPYC).", "Together these used 46 vCPU-minutes."]}}